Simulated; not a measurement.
{"formula": "Cs2Pt3PaO12", "space_group": "R-3m", "property": "band gap", "method": {"name": "HSE06, without phonons or spin–orbit coupling", "program": "dft", "known_error": "In our tests HSE06 and r²SCAN disagreed on which magnets are half-metals, as on Co₂MnSi and Co₂FeSi, and we have no test of one spin's gap against measurement."}, "notes": ["HSE06 exaggerates a metal's splitting of the spins, and can make a half-metal of one that really has no such gap, or no moments.", "The calculation keeps the crystal's symmetry, so it could miss a gap that needs orbitals or charges to order, or atoms to pair.", "Spin–orbit coupling, which is left out, can open a gap in a partly filled 4d or 5d shell.", "The remaining notes are on the crystal's structure and ground state.", "Few compounds of Pa have been made, so a missing competing phase is likelier than usual.", "Without a U, r²SCAN can turn an insulating oxide or halide with moments into a metal.", "The magnetic orders were compared without spin–orbit coupling, which is strong on Pt, and can change which is lowest.", "r²SCAN can give a metal moments that are too large, or that the real one lacks, and can choose the wrong order."], "caution": "Some of these results are doubtful; see the notes after them.", "structure": {"cell": {"a": 7.21, "c": 19.156}, "sites": [["Cs", "6c", 0, 0, 0.3822], ["Pt", "9d", 0.5, 0, 0.5], ["Pa", "3a", 0, 0, 0], ["O", "18h", 0.1358, 0.8642, 0.9331], ["O", "18h", 0.1359, 0.8641, 0.1844]], "relaxed_in": "r²SCAN", "starting_structure": "a calculated one from the Alexandria database"}, "values": {"band_gap_eV": 0.0, "gap_of_one_spin_eV": 3.32, "sizes_of_the_largest_moments_within_atomic_spheres_μB": {"Pt": 0.41, "O": 0.36}}, "ground_state": {"method": "r²SCAN", "program": "dft", "energy_above_hull_meV_per_atom": 85, "band_gap_eV": 0.0, "band_gap_with_spin_orbit_eV": 0.0, "magnetic_order": "ferromagnetic", "kind_of_order_is_decided_in_this_method": false}, "notes_on_the_results": {"notes": ["It is a half-metal in HSE06: the majority spin has a gap of 3.32 eV, with the Fermi level about 0.3 eV above the gap's lower edge.", "HSE06's result is from a start with a U on the d or f orbitals (but none in the result), which ends 4 meV per atom below the usual start, with no atom moved.", "In r²SCAN it isn't a half-metal.", "HSE06's run for the gap ends with other moments than the ground state's: the net moment per formula unit goes from 3.66 to 5.00 μB.", "The remaining notes are on the crystal's structure and ground state.", "The magnetic order is undecided, since the lowest states are too close to rank with confidence."]}, "run_times": {"this_property": ["HSE06 single point with band energies, 2 runs (18 atoms, 4×4×4 k-mesh, bands at 7 k-points, spin-polarised): 7.2 to 9.9 min each on 16 vCPUs (Intel Xeon).", "PBEsol+U single point, 2 runs (18 atoms, 2×2×2 k-mesh, spin-polarised): 16 to 24 s each on 4 vCPUs (Intel Xeon).", "HSE06 single point (18 atoms, 4×4×4 k-mesh, spin-polarised): 3.0 min on 16 vCPUs (Intel Xeon).", "Together these used 5.4 vCPU-hours."]}}